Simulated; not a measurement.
{"formula": "ZnC2S2O6F6", "space_group": "R-3", "property": "Seebeck coefficient against doping and temperature", "of": {"carriers": "electrons"}, "method": {"name": "Boltzmann equation at a constant relaxation time, on HSE06's bands with spin–orbit coupling, as our own script fitted them to its levels and r²SCAN's", "program": "The DFT code and BoltzTraP2 26.3.1", "known_error": "In our only tests with gaps over 1 eV in r²SCAN, on three oxides and TiCoSb, whose gaps reach 2.2 eV, it fell short of all 14 measured coefficients, typically by a third. Our checks add no k-points between the lines that a note describes, so a value can occasionally be off by several times what they show, above all where many bands cross near an edge, as in a supercell."}, "notes": ["Each mass is that of one parabolic band with as many electrons and the same conductivity or Seebeck coefficient.", "While one sign of carrier conducts, the coefficient depends on how the relaxation time changes with energy, and not on its length. The second set of values has scattering in proportion to the density of states, which in doped crystals missed measurements by more, nearly always falling short, and sometimes had the wrong sign.", "The highest power factor is sought among the dopings of 10¹⁷ to 10²¹ per cm³ that give the coefficient the carriers' own sign, and leave the Fermi level within 0.5 eV of the gap.", "Doping only moves the Fermi level in the static crystal's bands, which is crude at 10²¹ per cm³. Phonon drag and polarons are left out, and whether the crystal can be so doped or so heated isn't calculated.", "The remaining notes are on the crystal's structure and ground state.", "The gap in r²SCAN+rVV10 is typically 20 to 30% too narrow, by our tests."], "caution": "Some of these results are doubtful; see the notes after them.", "structure": {"cell": {"a": 4.868, "c": 30.664}, "sites": [["Zn", "3a", 0, 0, 0], ["C", "6c", 0, 0, 0.2212], ["S", "6c", 0, 0, 0.2814], ["O", "18f", 0.0311, 0.39, 0.3738], ["F", "18f", 0.0212, 0.2675, 0.2068]], "relaxed_in": "r²SCAN+rVV10", "starting_structure": "a calculated one from the Materials Cloud three-dimensional crystals database, as copied in the data set Massive Atomic Diversity"}, "values": {"net_doping_per_cm3": [1e+18, 1e+19, 1e+20, 1e+21], "seebeck_coefficient_microvolt_per_K": {"300 K": [-567, -369, -172, -44], "600 K": [-642, -444, -248, -81], "900 K": [-694, -495, -298, -111]}, "seebeck_coefficient_with_scattering_by_density_of_states_microvolt_per_K": {"300 K": [-557, -358, -159, 35], "600 K": [-611, -412, -214, -16], "900 K": [-655, -456, -258, -57]}, "seebeck_coefficient_by_axis_microvolt_per_K": {"a": {"300 K": [-567, -369, -172, -41], "600 K": [-641, -443, -247, -80], "900 K": [-692, -494, -297, -110]}, "c": {"300 K": [null, null, null, -219], "600 K": [null, null, null, -203], "900 K": [null, null, null, -194]}}, "conductivity_over_relaxation_time_1e18_per_ohm_m_s": {"300 K": [0.018, 0.18, 1.7, 10], "600 K": [0.013, 0.13, 1.2, 7.5], "900 K": [0.008, 0.079, 0.76, 5.2]}, "conductivity_over_relaxation_time_by_axis_1e18_per_ohm_m_s": {"a": {"300 K": [0.027, 0.27, 2.6, 15], "600 K": [0.019, 0.19, 1.8, 11], "900 K": [0.012, 0.12, 1.1, 7.7]}, "c": {"300 K": [null, null, null, 0.41], "600 K": [null, null, null, 0.31], "900 K": [null, null, null, 0.24]}}, "fermi_level_above_the_conduction_band_bottom_eV": {"300 K": [-0.12, -0.06, 0.01, 0.16], "600 K": [-0.29, -0.17, -0.04, 0.12], "900 K": [-0.49, -0.32, -0.13, 0.07]}, "conductivity_mass_in_electron_masses": {"300 K": [1.6, 1.6, 1.6, 2.7], "600 K": [2.2, 2.2, 2.3, 3.8], "900 K": [3.5, 3.6, 3.7, 5.4]}, "seebeck_mass_in_electron_masses": {"300 K": [1.8, 1.8, 1.6, 1.5], "600 K": [1.6, 1.6, 1.6, 1.4], "900 K": [1.6, 1.6, 1.6, 1.4]}, "highest_power_factor_over_relaxation_time_1e10_W_per_m_K2_s": {"300 K": 5.2, "600 K": 8.6, "900 K": 9.0}, "doping_at_that_power_factor_per_cm3": {"300 K": 1e+20, "600 K": 2e+20, "900 K": 4e+20}, "seebeck_coefficient_at_that_power_factor_microvolt_per_K": {"300 K": -172, "600 K": -180, "900 K": -193}, "gap_of_these_bands_eV": 8.14}, "ground_state": {"method": "r²SCAN+rVV10", "program": "dft", "energy_above_hull_meV_per_atom": 127, "magnetic_order": "none"}, "notes_on_the_results": {"notes": ["The bands are r²SCAN's, corrected by a fit to HSE06's own levels at 35 k-points. Near the edges the fit misses a point that is left out of it by about 1 meV, on average.", "The bands have a gap of 8.14 eV, against a gap of 6.73 eV in r²SCAN with spin–orbit coupling.", "Within 0.3 eV of their bottom, the conduction bands have minima at Γ (one valley) and at the zone-boundary point k = (0, 0.5, 1) (3 valleys, 0.19 eV higher). Here k is in the reciprocal axes of the conventional cell. Valleys with a barrier of under 15 meV between them count as one. Where two bands cross, the interpolation can make the crossing look like a valley.", "The sums count the calculated bands' states within 1.2 eV of the band edges, with BoltzTraP2's limit on the Fermi function's argument (fd._FD_XMAX) set to 60. For the second set, our script finds the mean squared velocity at each energy in bins of 0.005 meV, on up to eight randomly shifted k-meshes.", "BoltzTraP2 interpolated the bands from 994 k-points that symmetry leaves distinct, and misses further points near the edges by about 1 meV. The crystal's lattice planes lie up to 10.2 Å apart, so each k-point near a band edge was put on a line of 16 across the zone, at right angles to those planes. As a check, the sums were repeated with lines of half as many, and with a Fourier series that is smoother from one line to the next, each time with other random shifts. That changes the given tables of Seebeck coefficients and conductivities by 1% or less, with a coefficient's size taken as at least 86 μV/K and at most 500. The values along an axis are null wherever it conducts under 2% as well as the best, since the fit's errors of a few meV can exceed the bands' own dispersion along it.", "The values without an axis are for grains of all orientations side by side. It can conduct under 5% as well along c as it does at best, so the coefficient there is of little use."]}, "run_times": {"this_property": ["r²SCAN single point (17 atoms, 49 k-points): 6 s on 4 vCPUs (AMD EPYC).", "r²SCAN single point (17 atoms, 242 k-points): 7 s on 16 vCPUs (AMD EPYC).", "r²SCAN single point with band energies (17 atoms, 49 k-points, bands at 69 k-points): 8 s on 16 vCPUs (AMD EPYC).", "r²SCAN single point with band energies (17 atoms, 49 k-points, bands at 10 k-points): 4 s on 4 vCPUs (AMD EPYC).", "r²SCAN+SOC single point with band energies, 5 runs (17 atoms, 49 k-points): from 6 s (bands at 5 k-points) to 31 s (bands at 111 k-points) on 16 vCPUs (AMD EPYC), summing to 91 s.", "Gaussian-process model of a hybrid's correction to the bands, 3 runs: 1 to 2 s each on 4 vCPUs (AMD EPYC), summing to 5 s.", "HSE06+SOC single point with band energies, 2 runs (17 atoms, 25 k-points, light settings): 1.7 min (bands at 12 k-points) and 1.9 min (bands at 18 k-points) on 16 vCPUs (AMD EPYC).", "r²SCAN+SOC single point with band energies, 6 runs (17 atoms, 49 k-points): from 52 s to 81 s (both of those: bands at 129 k-points) on 16 vCPUs (Intel Xeon), summing to 6.6 min.", "BoltzTraP2, band interpolation and Boltzmann transport, 3 runs (17 atoms, 6 bands): from 11 s (498 irreducible k-points) to 22 s (994 irreducible k-points) on 4 vCPUs (AMD EPYC), summing to 50 s.", "BoltzTraP2, band interpolation and search for valleys (17 atoms, 6 bands, 222 irreducible k-points): 3 s on 4 vCPUs (AMD EPYC).", "Together these used 3.3 vCPU-hours."]}}